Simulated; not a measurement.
{"formula": "Rh2IrInB", "space_group": "P4/mmm", "property": "Mössbauer parameters", "of": {"nucleus": "193Ir"}, "method": {"name": "r²SCAN", "program": "dft", "known_error": "These runs use's own PAW data, which differ from the ground state's."}, "notes": ["Spin–orbit coupling is left out, which can move the gradients at and beside Ir and In. In our tests it moved some heavy elements' by next to nothing, and Bi's in Bi₂Se₃ by over half."], "values": {"sites": {"Ir": {"isomer_shift_mm_per_s": -1.03, "quadrupole_splitting_mm_per_s": -3.58, "Vzz_1e21_V_per_m2": -23.2, "asymmetry": 0, "Vzz_axis": "along c (towards a neighbouring B)"}}}, "structure": {"cell": {"a": 4.122, "c": 4.11}, "sites": [["Rh", "2e", 0, 0.5, 0.5], ["Ir", "1a", 0, 0, 0], ["In", "1c", 0.5, 0.5, 0], ["B", "1b", 0, 0, 0.5]], "relaxed_in": "r²SCAN", "starting_structure": "a calculated one from the Alexandria database"}, "ground_state": {"method": "r²SCAN", "program": "dft", "energy_above_hull_meV_per_atom": 31, "magnetic_order": "none"}, "notes_on_the_results": {"notes": ["The parameters are for atoms at rest. Velocities are for the γ ray of 73 keV. The splitting has the sign of eQVzz, for the ground level's tabulated quadrupole moment Q of +751 mb (Stone, IAEA, INDC(NDS)-0833, 2021).", "By Löwdin's projections in the DFT code, Ir's d orbitals hold 7.98 electrons, and dxy + dx²−y² − (dxz + dyz)/2 − dz² is +0.39, with z along the axis of Vzz. These counts move charge from anions to cations, so they compare only between sites with like neighbours, and to about 0.03 electron. A positive imbalance makes Vzz more positive, but uneven p orbitals, which aren't counted, often outweigh it.", "The isomer shift is against Ir metal, from the density at the nucleus by a straight line that is fitted to the measured shifts of 7 sites. So few sites make the known error itself unsure, and five of them are complex ions, which we calculated in salts of our own choice."]}, "run_times": {"this_property": ["r²SCAN single point with electric field gradients (5 atoms, 5,488 k-points): 21 s on 4 vCPUs (Intel Xeon).", "r²SCAN single point with electric field gradients on a coarser k-mesh as a check (5 atoms, 2,560 k-points): 25 s on 4 vCPUs (Intel Xeon).", "r²SCAN single point (5 atoms, 1,152 k-points): 11 s on 4 vCPUs (AMD EPYC).", "Together these used 3.8 vCPU-minutes."]}}